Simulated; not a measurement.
{"formula": "Cs2RbCa2F7", "space_group": "I4/mmm", "property": "band gap", "method": {"name": "HSE06, without phonons or spin–orbit coupling, but for the values that name the coupling", "program": "dft"}, "notes": ["Coordinates of k are in the reciprocal axes of the conventional cell."], "structure": {"cell": {"a": 4.473, "c": 23.731}, "sites": [["Cs", "4e", 0, 0, 0.1862], ["Rb", "2a", 0, 0, 0], ["Ca", "4e", 0, 0, 0.4061], ["F", "2b", 0, 0, 0.5], ["F", "4e", 0, 0, 0.3114], ["F", "8g", 0, 0.5, 0.092]], "relaxed_in": "r²SCAN", "starting_structure": "a calculated one from the Alexandria database"}, "values": {"band_gap_eV": 8.3, "gap_type": "indirect", "valence_top_at": "zone-boundary point k = (0.5, 0.5, 0)", "conduction_bottom_at": "Γ", "least_direct_gap_eV": 8.41, "least_direct_gap_at": "Γ", "band_gap_with_spin_orbit_eV": 8.29}, "ground_state": {"method": "r²SCAN", "program": "dft", "energy_above_hull_meV_per_atom": 7, "band_gap_eV": 7.13, "magnetic_order": "none"}, "notes_on_the_results": {"notes": ["The gap with spin–orbit coupling is HSE06's, less the 0.01 eV that the coupling takes from the gap in r²SCAN on this structure."], "on_the_method": {"known_error": "In our tests on 19 halides to which it gave over 6 eV, HSE06 was 2 eV narrower than the measured gap on average."}}, "run_times": {"this_property": ["HSE06 single point with band energies (12 atoms, 25 k-points, bands at 4 k-points): 19 s on 16 vCPUs (Intel Xeon).", "r²SCAN+SOC single point with band energies (12 atoms, 49 k-points, with a search for the band edges over many further k-points): 13 s on 16 vCPUs (AMD EPYC).", "Together these used 8.5 vCPU-minutes.", "Of these, the runs added for a study of the band edges with spin–orbit coupling (methods run: r²SCAN+SOC) used 3.5 vCPU-minutes.", "A calculation may also rest on runs that weren't added for it."]}}